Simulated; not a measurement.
{"material": "GaN with La on 33.3% of the cation sites, as a (0001) film at -1% biaxial strain", "series": ["GaN with 16 X on cation sites, in a cell of 48 formula units, as a film at -1% strain: the element X changes", "GaN with n La on cation sites, in a cell of 48 formula units, as a film at -1% strain: the number n changes", "GaN with 16 La on cation sites, in a cell of 48 formula units, as a film: the strain changes"], "method": "Plane-wave PAW DFT in our DFT code, with static nuclei, in a neutral periodic cell of 48 formula units, Ga32La16N48. Structures were searched with the learned potential PET-MAD, which also proposed the steps, and relaxed on r²SCAN+rVV10's forces at the k-point (¼, ¼, ¼). Values in r²SCAN, PBEsol and LDA are each relaxed again in that functional, on its own lattice, and HSE06's are single points on the r²SCAN+rVV10 structures. Energies, gaps and charges are taken on four k-points that include Γ, after a search for lower electronic states, which also tries spin in the main method, and in the others if the gap is narrow. A gap is between the last filled and the first empty level there, a defect's included. The smooth cutoff is centred at 570 eV, or 510 eV in HSE06. The film is a bulk cell with no surfaces, whose plane is held at this strain from the same composition's stress-free wurtzite phase (positive is tensile). Its height is free. The cations are in one fixed quasi-random arrangement. Coordinations are Hoppe's effective ones, with their weighted bond lengths. The dopants' and vacancies' sites aren't searched again in the reversed state, so it can differ in energy.", "known_errors": ["The checks against measurements give mean differences, for r²SCAN+rVV10 unless another method is named. Our marks were set beforehand. A value's is in brackets, and changes between compositions or stresses have to be within 50% of their size, with 80% going the right way.", "The polarisation, against the remanent one of AlScN, AlBN, AlYN, AlGdN, GaScN and ZnMgO films: 7% off on 15 values (mark 10%); the changes are 37% off; 6 of 6 go the right way. This met our marks.", "The steepest slope of a uniform reversal's energy against its polarisation, in stress-free cells, against alloy films' coercive fields: 4.0 times as large on 9 values (mark 50%). This missed our marks. In clamped AlScN it's 6 times. Films switch by nuclei and moving walls.", "That slope's relative changes, against those of coercive fields: the changes are 39% off; 12 of 14 go the right way. This met our marks.", "Barriers have no measured values. Other dopants weren't checked, nor the effects of vacancies.", "VASP's r²SCAN+rVV10 differs by 1% on 6 barriers (of 228 meV per formula unit on average).", "In undoped crystals, on 24 barriers (of 409 meV per formula unit on average), the differences from the RPA are 3% for r²SCAN+rVV10, 4% for r²SCAN, 8% for PBEsol, 4% for LDA and 2% for HSE06.", "The free path is searched twice, the second time harder, and the lower sound one is kept. ", "Our DFT code warns that the Berry phases' mesh is coarse, but 2×2×4 k-points changed 7 polarisations by 0.2% at most.", "Another quasi-random arrangement of the dopants changed 12 uniform barriers by 4% on average, and 19 meV per formula unit at most."], "starting_state": {"r²SCAN+rVV10": {"a_A": 3.397, "c_A": 5.572, "c_over_a": 1.64, "mean_u": 0.3758, "least_and_most_buckling_of_a_column_A": [0.31, 0.93], "volume_per_cation_site_A3": 27.84, "by_element": {"Ga": {"coordination": 3.9, "bond_A": 1.975, "bader_charge_e": 1.59}, "La": {"coordination": 4.0, "bond_A": 2.373, "bader_charge_e": 1.82}, "N": {"coordination": 3.1, "bond_A": 2.012, "bader_charge_e": -1.67}}, "mean_stress_in_the_plane_GPa": -1.9}, "gap_eV": {"r²SCAN+rVV10": 1.53, "HSE06": 2.31}}, "uniform_reversal": {"by the layered hexagonal structure": {"motion": "Each buckled layer flattens, and buckles the other way.", "no_band_to_a_reversed_state": "In r²SCAN+rVV10 the reversed state had 1 of its 24 columns turn back. It ended with a mean buckling of 0.63 Å the reversed way, 0 columns flat, and its atoms 0.33 Å rms sideways from their sites."}}, "run_times": ["relaxations in our DFT code, with steps from PET-MAD, with no result as it ran out of memory: 316 s on 8 vCPUs (Intel Xeon).", "one route's r²SCAN+rVV10 relaxations and elastic bands in our DFT code, with starts and steps from PET-MAD (96 atoms): 3,464 s on 16 vCPUs (Intel Xeon).", "r²SCAN+rVV10 single points in our DFT code, with a search for lower electronic states and Bader charges (96 atoms): 302 s on 8 vCPUs (AMD EPYC).", "the phases, bands and saddle relaxed again in r²SCAN, in our DFT code, with steps from PET-MAD (96 atoms): 252 s on 8 vCPUs (AMD EPYC).", "r²SCAN single points in our DFT code, with a search for lower electronic states (96 atoms): 71 s on 8 vCPUs (Intel Xeon).", "the phases, bands and saddle relaxed again in PBEsol, in our DFT code, with steps from PET-MAD (96 atoms): 154 s on 8 vCPUs (AMD EPYC).", "PBEsol single points in our DFT code, with a search for lower electronic states (96 atoms): 27 s on 8 vCPUs (Intel Xeon).", "the phases, bands and saddle relaxed again in LDA, in our DFT code, with steps from PET-MAD (96 atoms): 218 s on 8 vCPUs (AMD EPYC).", "LDA single points in our DFT code, with a search for lower electronic states (96 atoms): 25 s on 8 vCPUs (Intel Xeon).", "HSE06 single points in our DFT code, with a search for lower electronic states (96 atoms): 831 s on 16 vCPUs (Intel Xeon)."]}